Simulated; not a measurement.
{"fragment": "Ti(CH3)2Cp2", "formula": "TiC12H16", "covered_by": "I*, 10 in the cell, or 5.5 a nm²", "abbreviations": {"Cp": "cyclopentadienyl, C5H5"}, "face": "C54-TiSi₂(111)", "about": "Part of a network of reactions for the thermal atomic layer deposition of TiSi2 on itself. The slab was cut from the crystal at rev-vdW-DF2's lattice (a = 4.805, b = 8.267, c = 8.541 Å), and is 6.9 Å thick, with its lowest 42% of atoms held and Si outermost. In rev-vdW-DF2 it had the lowest surface energy of 26 endings of 9 low-index faces that aren't polar, each in its smallest cell, at chemical potentials midway between those of the film's equilibria with its two neighbouring solids. In rev-vdW-DF2's tests of this slab with Cl, CO and an adatom, a finer k-mesh than the energies' moved an energy of adsorption by up to 0.01 eV (1.1%), a wider cell (where the site was the same) by 0.006 eV (0.5%), and more held layers by 0.04 eV (3.5%), where the percentages are of those energies' mean size. The film is taken to be this form of the crystal, though it may grow in another, or be amorphous.", "method": "Plane-wave PAW DFT in our DFT code. rev-vdW-DF2 made the structures and vibrations, from starts that learned potentials proposed, and r²SCAN+rVV10, optB88-vdW and RPBE are single points on those structures. optB88-vdW is close kin to rev-vdW-DF2, so their agreement shows little. RPBE has no dispersion, so it binds large fragments too weakly, to the slab and to each other. A star marks what is adsorbed. Energies are electronic, with no zero-point energy unless they say so. PET-MAD ran with D3 dispersion. The slab is Ti32Si64, with its lowest 40 atoms held, in a cell of 1.82 nm² by 27.5 Å, with a dipole correction. Its k-mesh is 2×2 shifted for structures and 2×2 shifted for energies, which are extrapolated from a Gaussian smearing of 0.2 eV. Each energy had a search for lower electronic states. rev-vdW-DF2's also tested for a magnet, and the other methods have spin only where it found one. In a bond or a structure the slab's atoms are marked (s) and the layer's (l), and z is from the slab's highest atom under the layer alone. Atoms count as bonded within 1.22 times the sum of their covalent radii plus 0.1 Å, and hollows of different stacking aren't told apart. Wavenumbers are with the slab held still, so by the reduced mass the stretch of a bond to one of its atoms is too low, by up to about half where that atom is much the lighter. The layer is held still too, so the stretch of a heavy atom's bond to one of its light atoms can be several times too low. The layer's copies are spectators, and whatever the equation names is added to them. Every structure has that same count, which stay whole on the slab but are arranged anew, and its energy is taken against the layer alone, as its own search arranged it, which needn't be the lowest way. What is added can squeeze the spectators into the rest of a small cell, which can cost more than on a wide face at this coverage. Only a metal atom that is added, bare or in a complex, may bond to spectators, and not if one of its ligands is their like. Any other bond to one counts as another species, and so as another step. Whether such a layer would form, or last at a process's temperature, isn't tested here.", "the_layer_alone_in_rev-vdW-DF2": {"copies_by_their_bonds": {"I to 1 Si and 1 Ti": 8, "I to 1 Si": 2}, "it_rebuilds_the_face": "It moves atoms of the slab by up to about 0.8 Å."}, "known_errors": ["Against 9 binding energies of H, O and small molecules on Ru, Rh and Ir, derived from measurements, the mean absolute error was 0.33 eV (29% of the mean size) in rev-vdW-DF2, 0.49 (43%) in r²SCAN+rVV10, 0.33 (29%) in optB88-vdW and 0.29 (25%) in RPBE. In rev-vdW-DF2, all of them were too strong. RPBE's error is mostly that of NH₃ and two alkanes, which it binds too weakly or not at all. In rev-vdW-DF2, 7 differences between them of over 0.2 eV (0.61 on average) were 25% off, and 100% had the right sign. So rev-vdW-DF2 missed our pass mark (0.2 eV and 25%, with differences under 50% off and 85% right in sign). Trends between faces are barely tested. No measured case had a halogen, a precursor or a large ligand, or was on Mo or a compound.", "In all 26 whole reactions that were checked against tabulated enthalpies (of metal halides, carbonyls and RuO₄), all four methods put the way from the gaseous precursor to the film too far uphill, by a mean 1.6 to 1.9 eV a molecule (47% to 57% of the mean size). Their spread doesn't show this error, and how it's shared among the steps is unknown.", "That check is of clean faces. Among spectators only two values were checked, water's binding among O on Ru and CO's barrier to burning among O on Rh (with 0.44 of a layer, against the measured 0.5), and the mean absolute error was 0.18 eV (20% of the mean size) in rev-vdW-DF2, 0.33 (37%) in r²SCAN+rVV10, 0.18 (21%) in optB88-vdW and 0.27 (30%) in RPBE. These are too few for a pass.", "A lower arrangement may exist. A fragment that is no step's reactant has seldom had such a start.", "Of 161 random states and tops on covered faces, a search twice as long from another seed found one lower by over 0.1 eV for 29 (18%), by 1.12 eV at most, and only a higher one for 25. It found one for 1 of the 2 that had none.", "In 14 random cases with no spin in the narrower cells, VASP's r²SCAN+rVV10 gave the saddles' heights over their two ends within 0.008 eV of this program's on average (1.0% of their mean size), and 0.04 eV at worst."], "search": "The learned potential PET-MAD relaxed 112 starts, and then 64 changes to the lowest. The starts brought the free molecule down onto the layer or into a hole in it, or took its poses from the clean face, so a lower form may lie behind a barrier. Some were set aside, as one of the slab's atoms left its site (2 starts); it broke up (1 start). Another learned potential relaxed the lowest again. DFT relaxed 4 of the proposed structures.", "reaction": "Ti(CH3)2Cp2(g) → Ti(CH3)2Cp2*", "its_energy_eV": {"covered": {"rev-vdW-DF2": -0.57, "r²SCAN+rVV10": -0.63, "optB88-vdW": -0.77, "RPBE": 0.43, "range": "1.20 eV, 200% of their mean size (0.20 eV without RPBE)", "signs": "differ, but only by RPBE's"}, "clean": {"rev-vdW-DF2": -0.67, "r²SCAN+rVV10": -0.7, "optB88-vdW": -0.81, "RPBE": 0.37}}, "rise_from_the_clean_face_eV": {"rev-vdW-DF2": 0.11, "r²SCAN+rVV10": 0.07, "optB88-vdW": 0.03, "RPBE": 0.06, "range": "0.08 eV, of values near zero (0.08 eV without RPBE)", "signs": "too near zero to tell"}, "in_rev-vdW-DF2": {"bonded": "it lies clear of the slab", "bonded_on_the_clean_face": "no bond to the slab", "bonds_to_the_slab_Å": "none, and the nearest contact is 3.09 Å", "own_bonds_Å": {"Ti1–C2": 2.17, "Ti1–C6": 2.17, "Ti1–C10": 2.42, "Ti1–C12": 2.41, "C10–C12": 1.42, "Ti1–C14": 2.39, "C12–C14": 1.42, "Ti1–C16": 2.39, "C14–C16": 1.42, "Ti1–C18": 2.42, "C10–C18": 1.42, "C16–C18": 1.42, "Ti1–C20": 2.37, "Ti1–C22": 2.38, "C20–C22": 1.43, "Ti1–C24": 2.43, "C22–C24": 1.42, "Ti1–C26": 2.44, "C24–C26": 1.42, "Ti1–C28": 2.42, "C20–C28": 1.41, "C26–C28": 1.41}, "bader_charge_e": -0.05, "bader_charges_e": {"Ti1": 1.71, "C2": -0.37, "C6": -0.37, "C10": -0.11, "C12": -0.11, "C14": -0.15, "C16": -0.15, "C18": -0.11, "C20": -0.16, "C22": -0.16, "C24": -0.11, "C26": -0.11, "C28": -0.12}, "work_function_eV": {"the_layer_alone": 5.04, "with_it": 5.17}, "wavenumbers_cm-1": "21 29 38 43 53 60 76 88 157 193 197 207 221 237 238 246 268 287 303 321 403 459 469 524 524 589 594 601 602 667 686 792 801 802 803 810 817 831 831 833 838 886 897 900 904 1006 1010 1014 1018 1051 1058 1059 1062 1110 1122 1133 1135 1250 1253 1363 1367 1370 1372 1390 1395 1399 1402 1432 1434 1435 1436 2918 2924 2992 2999 3007 3012 3129 3132 3133 3136 3143 3146 3148 3149 3157 3161", "to_the_nearest_spectators_Å": ["H29–I(l) 3.02", "H21–I(l) 3.09", "H21–I(l) 3.24"], "structure_Å": "Ti1 0.00 0.00 5.58; C2 -0.41 0.52 7.64; H3 -0.29 1.60 7.77; H4 -1.43 0.25 7.97; H5 0.30 -0.01 8.30; C6 2.02 0.78 5.64; H7 2.59 0.24 6.42; H8 2.58 0.67 4.69; H9 1.99 1.85 5.90; C10 0.96 -2.02 6.50; H11 1.63 -1.93 7.35; C12 -0.44 -2.16 6.57; H13 -1.04 -2.21 7.48; C14 -0.95 -2.17 5.24; H15 -1.99 -2.27 4.96; C16 0.16 -2.05 4.35; H17 0.11 -2.05 3.27; C18 1.34 -1.97 5.13; H19 2.35 -1.85 4.75; C20 -0.86 0.71 3.48; H21 -0.66 0.11 2.60; C22 -1.97 0.59 4.37; H23 -2.78 -0.13 4.27; C24 -1.84 1.58 5.37; H25 -2.51 1.73 6.21; C26 -0.66 2.31 5.11; H27 -0.25 3.10 5.74; C28 -0.05 1.78 3.94; H29 0.88 2.12 3.49; I(l) 3.50 3.13 2.40; I(l) -2.54 -2.07 1.46; I(l) 2.26 -0.50 1.33"}, "notes_on_the_results": {"doubts": ["Ti(CH3)2Cp2*, with the layer, moves an atom of the slab by about 0.86 Å, so it doesn't simply lie on the face as that was cut."]}, "run_times": ["a search for a fragment's layers with the learned potential PET-MAD (116 atoms): 2,469 s on 16 vCPUs (AMD EPYC).", "anneals by molecular dynamics, and relaxations with a learned potential, and not DFT (106 atoms): 65 s on one shared H100.", "relaxations with a learned potential, and not DFT, 2 runs (106 to 135 atoms): 1 to 4 s each on one shared H100.", "rev-vdW-DF2 relaxation of a slab in our DFT code, 8 runs (106 to 135 atoms): 126 to 924 s each on 16 vCPUs (AMD EPYC, Intel Xeon).", "rev-vdW-DF2 single point on a slab in our DFT code, with a search for lower electronic states, 4 runs (106 to 135 atoms): 34 to 493 s each on 16 vCPUs (AMD EPYC, Intel Xeon).", "a search for a fragment's poses with the learned potential PET-MAD (125 atoms): 930 s on 16 vCPUs (AMD EPYC).", "a search for a fragment's poses among spectators with the learned potential PET-MAD (135 atoms): 1,396 s on 16 vCPUs (AMD EPYC).", "r²SCAN+rVV10 single point on a slab in our DFT code, with a search for lower electronic states, 2 runs (106 to 135 atoms): 117 to 188 s each on 16 vCPUs (AMD EPYC).", "optB88-vdW single point on a slab in our DFT code, with a search for lower electronic states, 2 runs (106 to 135 atoms): 46 to 60 s each on 16 vCPUs (AMD EPYC).", "RPBE single point on a slab in our DFT code, with a search for lower electronic states, 2 runs (106 to 135 atoms): 28 to 68 s each on 16 vCPUs (AMD EPYC).", "rev-vdW-DF2 force constants of an adsorbate by finite differences in our DFT code, 5 runs (135 atoms): 951 to 3,808 s each on 16 vCPUs (AMD EPYC, Intel Xeon)."]}